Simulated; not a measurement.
{"formula": "Sc3In3ZrSe8", "space_group": "R-3m", "property": "point defect", "of": {"defect": "Zr on Sc's site"}, "method": {"name": "HSE06 supercell at one k-point, with the atoms held where r²SCAN+rVV10 left them after a search in PBEsol, and corrected for its size", "program": "VASP 6.6.1, with our DFT code for the band gap and the permittivities, our DFT code for the step to the valence-band top, and pydefect 0.10.1 for the correction", "known_error": "This sort of defect wasn't checked systematically, but donors' levels deeper than 0.1 eV were 0.3 eV from measured ones on average, and anion vacancies' 0.5 eV; those tests had no host whose gap r²SCAN closes. Any check of this hybrid's levels against measurement, here or in the notes, used r²SCAN's step from the supercell's highest filled level to the valence-band top. None was repeated with the hybrid's own step, which is used here. That step is calculated in our DFT code, and is taken to be the same in VASP."}, "notes": ["Charges from +1 to −1 were calculated, in a supercell of 60 atoms whose images lie 11.7 Å apart. There, at one mean-value k-point, away from Γ, VASP relaxed ten defect structures with PBEsol, and then, with r²SCAN+rVV10, the best at each charge that the defect held. A relaxation stops, often at its first step in the second functional, once it is predicted to gain under 4 meV more in the first or 8 meV in the second, and that gain is counted. One that runs out of steps may have up to 50 meV left. The size correction (after Kumagai and Oba) uses a static permittivity of 26 to 39 by axis, from our DFT code's perturbation theory with r²SCAN. That functional gives this crystal next to no gap, so the permittivity is a rough one, from a coarse k-mesh that avoids the points of high symmetry, and with the response to a field in HSE06.", "Only the nearest neighbours are listed, so longer bonds may be left out."], "caution": "Some of these results are doubtful; see the notes after them.", "values": {"host_band_gap_eV": 0.29, "stable_charges": [1, 0], "further_charges_may_be_stable": true, "transition_levels": [{"charges": "+1/0", "above_valence_band_eV": 0.06, "below_conduction_band_eV": 0.24}]}, "structure": {"cell": {"a": 7.719, "c": 22.773}, "sites": [["Sc", "9d", 0.5, 0, 0.5], ["In", "9e", 0.5, 0, 0], ["Zr", "3b", 0, 0, 0.5], ["Se", "6c", 0, 0, 0.2335], ["Se", "18h", 0.1662, 0.8338, 0.568]], "relaxed_in": "r²SCAN+rVV10", "starting_structure": "a calculated one from the Alexandria database"}, "ground_state": {"method": "r²SCAN+rVV10", "program": "our DFT code", "energy_above_hull_meV_per_atom": 26, "magnetic_order": "none"}, "notes_on_the_results": {"notes": ["VASP then ran HSE06 on four of the defect's structures and on the perfect cell, with the atoms held. Those are the states that were stable in r²SCAN or might become so, with any other spin that lay lowest in PBEsol but that neither of the two could hold, and the hybrid hasn't tested any other charge. The valence-band top is the perfect cell's highest level, moved by HSE06's own step from its k-point to the true top, and the gap of 0.3 eV is HSE06's by our DFT code. The step from the perfect cell's highest filled level to the valence-band top is 0.70 eV, by two HSE06 runs in our DFT code on r²SCAN+rVV10's structures: the perfect supercell at its one k-point, and the crystal's own cell on a k-mesh. Having only one k-point shifts that level, usually downwards through the exact exchange, and counting the step from it cancels that error.", "As the Fermi level rises through the gap, the defect's charge goes from +1 to 0. (+1/0) lies 0.06 eV above the valence-band top and 0.24 eV below the conduction-band bottom. No negative state was found to be stable in the gap (though the crossing (0/−1) lies only 0.19 eV inside the conduction band).", "At a charge of +1, it has 6 Se at 2.70 Å, where Sc had 6 Se at 2.71 Å. At a charge of 0, with one unpaired electron and 86% of the atoms' spin on three Zr, it has 6 Se at 2.70 to 2.74 Å, where Sc had 6 Se at 2.71 Å.", "Where Zr has a partly filled d or f shell, its levels are less sure, since its structures and spins come from semilocal functionals, and a hybrid too can misplace such a shell. At a charge of −1 the extra electrons spread widely from each of the search's usual starting structures that settled in PBEsol, whose conduction band lies too low. A DX centre isn't ruled out.", "The level (+1/0) lies so near the valence-band top that the charge +1 may not be stable.", "The remaining notes are on the crystal's structure and ground state.", "The ground state's bands, in r²SCAN+rVV10, touch or overlap only slightly, and that functional can close a real gap."]}, "run_times": {"this_property": ["Our DFT code, r²SCAN single point, 2 runs (15 atoms): 10 s (25 k-points) and 17 s (100 k-points) on 4 vCPUs (AMD EPYC).", "Our DFT code, r²SCAN single point (15 atoms, 245 k-points): 9 s on 16 vCPUs (AMD EPYC).", "Our DFT code, r²SCAN single point with band energies, 2 runs (15 atoms, 4×4×4 k-mesh): 11 s (bands at 51 k-points) and 30 s (bands at 249 k-points) on 16 vCPUs (AMD EPYC).", "Our DFT code, r²SCAN single point with band energies, 2 runs (15 atoms, 4×4×4 k-mesh): 16 s (bands at 7 k-points) and 23 s (bands at 17 k-points) on 4 vCPUs (AMD EPYC).", "Our DFT code, HSE06 single point with band energies, 2 runs (15 atoms, 50 k-points): 2.0 min (bands at 1 k-point) and 4.1 min (bands at 3 k-points) on 16 vCPUs.", "Our DFT code, r²SCAN single point with band energies (15 atoms, 4×4×4 k-mesh, bands at 4 k-points): 20 s on 4 vCPUs (Intel Xeon).", "Our DFT code, r²SCAN DFPT permittivity and Born charges with their ground state (15 atoms, 25 k-points): 6.4 min on 16 vCPUs (Intel Xeon).", "Our DFT code, HSE06 DFPT permittivity and Born charges with their ground state (15 atoms, 25 k-points): 63 min on 32 vCPUs (Intel Xeon).", "Our DFT code, r²SCAN DFPT Γ-point phonons with their ground state (15 atoms, 25 k-points): 32 min on 16 vCPUs (Intel Xeon).", "pydefect, finite-size charge corrections, 15 runs: 2 to 4 s each on 4 vCPUs, summing to 40 s.", "Our DFT code, HSE06 single point of the perfect supercell for the step to the valence-band top (60 atoms, 1 k-point): 61 s on 16 vCPUs (Intel Xeon).", "Our DFT code, HSE06 single point with band edges for the step to the valence-band top (15 atoms, 64 k-points): 62 s on 16 vCPUs (Intel Xeon).", "Its runs, timed or not, include those on the perfect crystal, and the semilocal search for the defect's structures."]}}